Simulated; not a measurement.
{"formula": "MoS2", "space_group": "R3m", "property": "point defect", "of": {"defect": "S on Mo's site"}, "method": {"name": "DD-RSH-CAM supercell at one k-point, with the atoms relaxed from where r²SCAN+rVV10 left them after a search in PBEsol, and corrected for its size, with r²SCAN+rVV10's changes of energy in a larger supercell of 96 atoms", "program": "VASP 6.6.1, with our DFT code for the band gap and the permittivities, and pydefect 0.10.1 for the correction", "known_error": "This sort of defect wasn't checked systematically, but donors' levels deeper than 0.1 eV were 0.4 eV from measured ones on average, and anion vacancies' 0.2 eV; those tests had no larger supercell and no relaxation in the hybrid."}, "notes": ["Charges from +2 to −4 were calculated, in a supercell of 48 atoms whose images lie 9.6 Å apart. There, at one mean-value k-point, away from Γ, VASP relaxed 31 defect structures with PBEsol, and then, with r²SCAN+rVV10, the best at each charge that the defect held. A relaxation stops, often at its first step in the second functional, once it is predicted to gain under 4 meV more in the first or 8 meV in the second, and that gain is counted. One that runs out of steps may have up to 50 meV left. The size correction (after Kumagai and Oba) uses a static permittivity of 5.9 to 15.0 by axis.", "Only the nearest neighbours are listed, so longer bonds may be left out."], "caution": "Some of these results are doubtful; see the notes after them.", "structure": {"cell": {"a": 3.175, "c": 18.582}, "sites": [["Mo", "3a", 0, 0, 0], ["S", "3a", 0, 0, 0.2497], ["S", "3a", 0, 0, 0.417]], "relaxed_in": "r²SCAN+rVV10", "starting_structure": "a measured one from the Crystallography Open Database"}, "values": {"host_band_gap_eV": 1.34, "stable_charges": [0, -1], "further_charges_may_be_stable": true, "transition_levels": [{"charges": "0/-1", "above_valence_band_eV": 0.7, "below_conduction_band_eV": 0.64}], "capture_of_a_carrier": {"charge_before": -1, "captures": "hole", "zero_phonon_line_eV": 0.7, "relaxation_energy_eV": 0.04, "mean_phonon_energy_meV": null, "huang_rhys_factor": null, "classical_barrier_to_nonradiative_capture_eV": null, "emission_peak_if_radiative_eV": 0.66, "emission_width_at_300_K_eV": 0.1}}, "ground_state": {"method": "r²SCAN+rVV10", "program": "our DFT code", "energy_above_hull_meV_per_atom": 0, "magnetic_order": "none"}, "notes_on_the_results": {"notes": ["VASP then relaxed the perfect cell and seven of the defect's structures in DD-RSH-CAM, on the same lattice but without dispersion forces. The perfect cell's atoms moved by up to 0.02 Å, which gained 0.19 eV, and the defect's structures were given the same moves beforehand. The valence-band top is the perfect cell's highest level, moved by r²SCAN's step from its k-point to the true top. The gap of 1.34 eV is DD-RSH-CAM's by our DFT code on r²SCAN's structure, less the 0.11 eV by which relaxing narrowed it at the cell's k-point. DD-RSH-CAM's share of exact exchange falls from 100% at short range to 8% at long range, which is the inverse of the crystal's electronic permittivity, and is half way between at 0.3 Å. Where a band edge is made of d levels whose shell isn't full, DD-RSH-CAM's gap can be far too wide: by 1 to 3 eV in the monoxides from MnO to NiO (Liu et al., 2020, J. Phys.: Condens. Matter 32, 015502). In our tests it is 0.7 eV too wide in TiO₂, whose shell is empty, and in LiCoO₂, whose cobalt has no moment, it is 6.5 eV where HSE06 gives 4.2.", "With r²SCAN+rVV10, VASP also relaxed the states that are stable or nearly so in a larger supercell, of 96 atoms whose images lie 12.7 Å apart, and corrected them likewise. That changed their energies by +0.20 eV at 0, +0.28 eV at −1 and +0.41 eV at −2. DD-RSH-CAM wasn't run in that cell, and its energies at those charges are given the same changes. A still larger cell might move a level by up to as much again, either way.", "Not every state passed its checks in the larger supercell: at a charge of +1, a carrier that was held in the first cell didn't stay localised there; at a charge of −3, a carrier that was held in the first cell didn't stay localised there. So that cell gives no settled energy at a charge of +1 or −3. Any figure for those charges is only rough, and takes its change from the nearest states that passed, as +0.20 eV at +1 and +0.41 eV at −3.", "As the Fermi level rises through the gap, the defect's charge goes from 0 to −1. (0/−1) lies 0.70 eV above the valence-band top and 0.64 eV below the conduction-band bottom. It isn't known whether the defect can turn positive.", "At a charge of 0, it has 4 S at 2.27 Å and 2 Mo at 2.60 Å, where Mo had 6 S at 2.39 Å, and lies 0.8 Å off the site. At a charge of −1, with one unpaired electron and 59% of the atoms' spin on two Mo, it has 4 S at 2.28 Å and 2 Mo at 2.60 Å, where Mo had 6 S at 2.39 Å, and lies 0.7 Å off the site.", "The defect's own relaxation in DD-RSH-CAM gained 0.01 eV at +2, 0.01 eV at +1, 0.01 eV at 0, 0.01 eV at −1, 0.01 eV at −2, 0.02 eV at −3 and 0.02 eV at −4.", "At a charge of −1 the defect can capture a hole from the valence-band top, which frees 0.70 eV. The atoms then move, by 0.5 amu^½ Å in mass-weighted distance, and give 0.04 eV to phonons, so the emission peaks at 0.66 eV. They relax too little within the cell for the phonons' energy to be told from noise, but by a classical estimate the band is 0.10 eV wide at half its height at 300 K. As it came, that energy is 42 meV, for a Huang–Rhys factor of 0.9, which is only for information. The two states' parabolas cross 2.9 eV up, which is the classical barrier to capture without light. Any error in DD-RSH-CAM's gap passes into these energies. With so little relaxation the barrier can't be told from noise either. This hybrid's light wasn't checked against measurement.", "Not every starting structure settled in the search for a distortion that traps a hole at a charge of −2, so a lower state at a charge of −1 may have been missed.", "The remaining notes are on the crystal's structure and ground state.", "At its size, the gap in r²SCAN+rVV10 is typically 20 to 40% too narrow, by our tests, and can be under half the real one."]}, "run_times": {"this_property": ["Our DFT code, r²SCAN DFPT permittivity and Born charges with their ground state (3 atoms, 338 k-points, further k-points of its own for the field's response): 11 s on 4 vCPUs (AMD EPYC).", "Our DFT code, RPA@r²SCAN dielectric matrix at one q-point with its ground state (3 atoms, 16 k-points, 485 empty bands, 150 eV screening cutoff): 4 s on 4 vCPUs (AMD EPYC).", "Our DFT code, DD-RSH-CAM single point (3 atoms, 432 k-points): 14 s on 16 vCPUs (AMD EPYC).", "Our DFT code, DD-RSH-CAM's screened stand-in single point with band energies (3 atoms, 432 k-points, bands at 3 k-points): 30 s on 16 vCPUs (AMD EPYC).", "Our DFT code, r²SCAN single point, 2 runs (3 atoms): 2 s (196 k-points) and 3 s (722 k-points) on 4 vCPUs (AMD EPYC).", "Our DFT code, r²SCAN single point with band energies, 3 runs (3 atoms): from 6 s (196 k-points, bands at 38 k-points) to 9 s (196 k-points, bands at 151 k-points) on 4 vCPUs (AMD EPYC), summing to 23 s.", "Our DFT code, HSE06 single point with band energies (3 atoms, 432 k-points, bands at 2 k-points): 18 s on 16 vCPUs (AMD EPYC).", "Our DFT code, r²SCAN DFPT Γ-point phonons, permittivity and Born charges with their ground state (3 atoms, 338 k-points, further k-points of its own for the field's response): 28 s on 4 vCPUs (AMD EPYC).", "pydefect, finite-size charge corrections, 41 runs: 2 to 5 s each on 4 vCPUs, summing to 1.7 min.", "Its runs, timed or not, include those on the perfect crystal, and the semilocal search for the defect's structures."]}}